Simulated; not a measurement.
{"formula": "NaLiNb2O4", "space_group": "P-3m1", "property": "spin–orbit splittings at the band edges", "method": {"name": "r²SCAN with spin–orbit coupling", "program": "dft", "known_error": "In our tests on 11 semiconductors with no atom heavier than tellurium, r²SCAN's split-off energies were typically 5% under the measured ones (in Carrier and Wei, arXiv:cond-mat/0403409), while its gaps are usually too narrow, and its spin splittings have had only one test against measurement (Sakano et al., arXiv:1205.3005)."}, "notes": ["The bands, and so the gap, were made self-consistent with spin–orbit coupling, with no atom moved.", "The crystal has an inversion, which with time reversal keeps every level twofold, so no band's spins are split.", "The remaining notes are on the crystal's structure and ground state.", "The gap in r²SCAN is typically 20 to 30% too narrow, by our tests."], "values": {"r²SCAN_gap_without_the_coupling_eV": 1.81, "r²SCAN_gap_with_the_coupling_eV": 1.79, "valence_top_at": "Γ", "conduction_bottom_at": "Γ", "valence_spin_splitting_meV": 0, "valence_spin_splitting_coefficient_α_eV_Å": 0, "conduction_spin_splitting_meV": 0, "conduction_spin_splitting_coefficient_α_eV_Å": 0}, "structure": {"cell": {"a": 2.93, "c": 10.978}, "sites": [["Na", "1a", 0, 0, 0], ["Li", "1b", 0, 0, 0.5], ["Nb", "2d", "1/3", "2/3", 0.2631], ["O", "2d", "1/3", "2/3", 0.6171], ["O", "2d", "1/3", "2/3", 0.8563]], "relaxed_in": "r²SCAN", "starting_structure": "a calculated one from the Open Quantum Materials Database"}, "ground_state": {"method": "r²SCAN", "program": "dft", "energy_above_hull_meV_per_atom": 3, "magnetic_order": "none"}, "notes_on_the_results": {"notes": ["Without the coupling, neither edge is a threefold level that lies clear of the other bands, so no split-off energy is given."]}, "run_times": {"this_property": ["r²SCAN+SOC single point with band energies (8 atoms, 144 k-points, with a search for the band edges over many further k-points): 5 s on 16 vCPUs (Intel Xeon)."]}}